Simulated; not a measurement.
{"formula": "NbS2", "space_group": "R3m", "property": "a calculation that gave no result", "of": {"calculation": "a search for hops corrected by DFT", "settings": {"ion": "S", "by": "vacancy", "directions": 1}}, "method": {"name": "a search for hops corrected by DFT, for the crystal as relaxed in r²SCAN+rVV10", "program": "UPET 0.3.1, and the DFT code"}, "notes": ["The remaining notes are on the crystal's structure and ground state.", "r²SCAN+rVV10 can choose the wrong magnetic order, or give one to a crystal that really has none."], "caution": "The crystal's structure or ground state is in some doubt; see the notes after the results.", "structure": {"cell": {"a": 3.34, "c": 18.383}, "sites": [["Nb", "3a", 0, 0, 0], ["S", "3a", 0, 0, 0.2487], ["S", "3a", 0, 0, 0.4183]], "relaxed_in": "r²SCAN+rVV10", "starting_structure": "a calculated one from the Materials Project"}, "ground_state": {"method": "r²SCAN+rVV10", "program": "dft", "energy_above_hull_meV_per_atom": 0, "magnetic_order": "antiferromagnetic"}, "notes_on_the_results": {"notes": ["No barrier is given for S by vacancies, since DFT didn't settle the saddle in 10 steps from the learned potential's structure. The search ran in the learned potential PET-OMat, in a supercell of 48 atoms that repeats every 8.0 Å, with the crystal's lattice held. The vacancy is made by removing S²⁻, against a uniform background charge. The crystal's gap is too narrow to tell whether the vacancy keeps that charge, or passes some of it to the bands. As the potential relaxes it, without DFT, the vacancy is lowest at S2. It is 0.01 eV higher at S1. In r²SCAN+rVV10, with the potential's correction for the cell's size, S2 is the lowest, and S1 is as low. Energies are counted from the vacancy's lowest form, and the potential's values, with the same correction for the cell's size, are in brackets. Those values and all of the potential's other figures below come from structures that the potential relaxed and DFT didn't. The vacancy's hop calculated in r²SCAN+rVV10 is one from S2 to S2, of 3.34 Å along a, with its saddle at 0.86 eV (0.88). DFT's steps broke off before they had settled the saddle at 0.86 eV, so that energy is only the last step's, and is no result. The potential's own energies, on structures that it relaxed and DFT didn't, give 0.88 eV. Taken as they stand, DFT's give a path in the ab plane at 0.86 eV, which includes −0.02 eV for the cell's size, from structures that the potential relaxed and DFT didn't. That figure comes from a run that broke down, so it is no result. In the supercell the potential has 0.90 eV for the saddle that limits its own easiest path, and on the same structures, with no atom moved, a second potential, MACE-MPA-0, has 0.90 eV.", "The remaining notes are on the crystal's structure and ground state.", "In its magnetic order, a distortion shifts atoms by up to 0.01 Å, which is averaged out in the structure that is given.", "Calculated moments can open a gap as narrow as this crystal's in one that is really a metal, as r²SCAN's do in TaSe₂, though a real gap may also be wider."]}, "run_times": {"this_calculation": ["The learned potential PET-OMat, relaxations and nudged elastic bands for a vacancy's hops, then single points of the smaller cell in MACE-MPA-0 (47 atoms, at least 6 paths, minima and saddles relaxed again with 287 atoms): 2.9 min on 16 vCPUs (AMD EPYC).", "The learned potential PET-OMat, finite-difference Hessian to precondition DFT's steps, 3 runs (47 atoms): 19 to 24 s each on 4 vCPUs (Intel Xeon), summing to 65 s.", "r²SCAN+rVV10 single point, 17 runs (47 atoms, 6 k-points, spin-polarised, charged cell): 16 to 45 s each on 16 vCPUs (AMD EPYC), summing to 7.2 min.", "Together these used 2.7 vCPU-hours."]}}